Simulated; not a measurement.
{"formula": "ZnNiFeF6", "space_group": "P4_2nm", "property": "relaxed structure and formation energy", "method": {"name": "r²SCAN+U (U = 2.4 eV on Ni and 2.5 eV on Fe)", "program": "dft", "known_error": "On oxides and halides with a U in our tests, it missed measured formation enthalpies by 0.03 eV per atom and volumes by 1% on average. Its competing phases and elements may have used one too. Put on one zero, their energies agreed within 0.13 meV per atom in nine of ten, but about one magnetic run in fifty ended in another state."}, "notes": ["A learned potential took the relaxation's first steps, and DFT finished it. No distortion of lower symmetry was looked for, except any that an order of spins or orbitals brings, so the crystal may be unstable against one.", "The hull is built from a list of measured and predicted phases of these elements, in the same method. Most of those were relaxed by a learned potential and then loosely by DFT, which in a few left the potential's cell as it was.", "The energies of the metals with a U, and of O₂, F₂ and Cl₂, each have a shift that is fitted to measured formation enthalpies.", "In our tests on fluorides of Cr and Co, the method favoured the metal's higher valence by about 0.2 eV per metal atom, which bears on the energy above the hull.", "A label such as F1 counts that element's sites, in the structure's order.", "The formation energy is relative to hcp Zn, Ni's fitted energy, Fe's fitted energy and F₂'s fitted energy.", "Our list of phases has no other structure of this formula, so none was compared.", "In our tests on five chlorides and bromides, the gap in r²SCAN with a U was up to 1.5 eV too narrow. We have tested no fluoride, whose gap may be several eV too narrow.", "r²SCAN+U can choose the wrong magnetic order, or give one to a crystal that really has none."], "caution": "Some of these results are doubtful; see the notes after them.", "values": {"formation_energy_eV_per_atom": -2.479, "energy_above_hull_meV_per_atom": 4, "band_gap_eV": 2.47, "gap_is_direct": false, "least_direct_gap_eV": 2.63, "density_g_per_cm3": 4.66, "volume_Å3_per_atom": 11.63, "magnetic_order": "ferrimagnetic", "kind_of_order_is_decided_in_this_method": false, "net_moment_μB_per_formula_unit": 2.0, "dimensions_of_bonding": 3, "is_polar": true, "nearest_neighbours_Å": {"Ni–F": 1.99, "Zn–F": 2.0, "Fe–F": 2.03}, "neighbours": {"Zn": "6 F (2 at 2.00, 2 at 2.03 and 2 at 2.06 Å) [ZnF₆ octahedron, angles 78 to 100°]", "Ni": "6 F (2 at 1.99, 2 at 2.02 and 2 at 2.04 Å) [NiF₆ octahedron, angles 79 to 100°]", "Fe": "6 F (2 at 2.03 and 4 at 2.10 Å) [FeF₆ octahedron, angles 77 to 102°]", "F1": "1 Fe at 2.03 Å, 1 Ni at 2.04 Å and 1 Zn at 2.06 Å", "F2": "1 Zn at 2.00 Å, 1 Ni at 2.02 Å and 1 Fe at 2.10 Å", "F3": "1 Ni at 1.99 Å, 1 Zn at 2.03 Å and 1 Fe at 2.10 Å"}, "shortest_distances_of_other_pairs_Å": {"Zn–Fe": 3.16, "Ni–Fe": 3.17, "Zn–Ni": 3.18}, "lowest_mixture_of_other_formulas": [{"formula": "FeF2", "space_group": "P4_2/mnm", "share_of_atoms": 0.333, "formation_energy_eV_per_atom": -2.537, "structure_is_from": "the Materials Project"}, {"formula": "NiF2", "space_group": "P4_2/mnm", "share_of_atoms": 0.333, "formation_energy_eV_per_atom": -2.309, "structure_is_from": "the Materials Project"}, {"formula": "ZnF2", "space_group": "P4_2/mnm", "share_of_atoms": 0.333, "formation_energy_eV_per_atom": -2.605, "structure_is_from": "the Materials Project"}], "energy_above_that_mixture_meV_per_atom": 4}, "structure": {"cell": {"a": 4.691, "c": 9.511}, "sites": [["Zn", "2a", 0, 0, 0], ["Ni", "2a", 0, 0, 0.3345], ["Fe", "2a", 0, 0, 0.6676], ["F", "4c", 0.1947, 0.1947, 0.1688], ["F", "4c", 0.1981, 0.1981, 0.4953], ["F", "4c", 0.2002, 0.2002, 0.8382]], "relaxed_in": "r²SCAN+U (U = 2.4 eV on Ni and 2.5 eV on Fe)", "before_relaxation": {"source": "a calculated one from the Alexandria database", "space_group": "P4_2nm", "cell": {"a": 4.766, "c": 9.612}, "sites": [["Zn", "2a", 0, 0, 0], ["Ni", "2a", 0, 0, 0.3347], ["Fe", "2a", 0, 0, 0.6677], ["F", "4c", 0.1944, 0.1944, 0.1698], ["F", "4c", 0.1968, 0.1968, 0.4958], ["F", "4c", 0.2007, 0.2007, 0.8371]]}}, "notes_on_the_results": {"notes": ["Through its 6 F, Zn shares edges with 1 Ni and 1 Fe, and corners with 4 Ni and 4 Fe. Through its 6 F, Ni shares edges with 1 Zn and 1 Fe, and corners with 4 Zn and 4 Fe. Through its 6 F, Fe shares edges with 1 Zn and 1 Ni, and corners with 4 Zn and 4 Ni.", "The relaxed crystal is itself among the listed phases, one built by analogy with a form of LiNiFeF₆.", "The magnetic order is undecided, since the lowest states are too close to rank with confidence.", "The gap depends on the order: in r²SCAN+U and on the same k-points, another state, with opposed spins and no net moment, has a gap that is 0.14 eV wider.", "Occupations of the d shells' natural orbitals, out of 1 for each spin, with U = 2.5 eV on Fe and 2.4 eV on Ni: Ni, majority 1.00 × 5 and minority 1.00 × 3, 0.10, 0.09; Fe, majority 1.00 × 4, 0.99 and minority 0.99, 0.09, 0.06, 0.03 × 2.", "The electrons with a U may settle in several states, and this is the lowest that a search found in this cell.", "The band gap runs from the top of the valence bands at Γ in the minority spin to the bottom of the conduction bands at Γ in the other. The least direct gap within one spin lies at Γ."]}, "run_times": {"relaxation_and_ground_state": ["The learned potential PET-OMat, first guess at the structure, which DFT may not use (18 atoms): 9 s on 4 vCPUs (Intel Xeon).", "r²SCAN+U single point, 19 runs: from 14 s (18 atoms, 75 k-points, light settings) to 57 s (18 atoms, 192 k-points, spin-polarised) on 4 vCPUs (AMD EPYC), summing to 9.2 min.", "r²SCAN+U single point, 6 runs (spin-polarised): from 19 s to 30 s (both of those: 36 atoms, 32 k-points, light settings) on 16 vCPUs (AMD EPYC), summing to 2.4 min.", "r²SCAN+U search for the lowest filling of the orbitals, 2 runs (18 atoms, 18 k-points, spin-polarised, light settings): 17 to 69 s each on 4 vCPUs (AMD EPYC).", "r²SCAN+U relaxation (18 atoms, 75 k-points, spin-polarised, 6 steps): 18 s on 16 vCPUs (AMD EPYC).", "r²SCAN+U single point with band energies, 2 runs (18 atoms, 192 k-points, spin-polarised): 17 s (bands at 3 k-points) and 31 s (bands at 59 k-points) on 16 vCPUs (AMD EPYC).", "Together these used 99 vCPU-minutes."]}}